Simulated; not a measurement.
{"formula": "Cr3Al4", "space_group": "I4/mmm", "property": "band gap", "method": {"name": "HSE06, without phonons or spin–orbit coupling", "program": "dft", "known_error": "In our tests HSE06 closed several narrow gaps, of up to 0.3 eV, and an optical one of 0.75 eV. A zero can also be false where the real crystal has a lower symmetry."}, "notes": ["The remaining notes are on the crystal's structure and ground state.", "r²SCAN puts the magnetic metals Cr, Fe and Co too low in energy beside many of their compounds, so one that has been made can seem unstable, most of all where that element is among its competing phases.", "r²SCAN can give a metal moments that are too large, or that the real one lacks, and can choose the wrong order."], "values": {"band_gap_eV": 0.0}, "structure": {"cell": {"a": 3.032, "c": 21.044}, "sites": [["Cr", "2a", 0, 0, 0], ["Cr", "4e", 0, 0, 0.2814], ["Al", "4e", 0, 0, 0.1485], ["Al", "4e", 0, 0, 0.4308]], "relaxed_in": "r²SCAN", "starting_structure": "a calculated one from the Alexandria database"}, "ground_state": {"method": "r²SCAN", "program": "dft", "energy_above_hull_meV_per_atom": 115, "band_gap_eV": 0.0, "magnetic_order": "antiferromagnetic"}, "run_times": {"this_property": ["HSE06 single point with band energies (14 atoms, 98 k-points, bands at 6 k-points, spin-polarised): 45 s on 16 vCPUs (AMD EPYC).", "HSE06 single point (14 atoms, 98 k-points, spin-polarised): 29 s on 16 vCPUs (AMD EPYC).", "Together these used 20 vCPU-minutes."]}}